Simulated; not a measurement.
{"formula": "Sc3Sb2Te", "space_group": "P6_3/mmc", "property": "electron–phonon coupling and superconductivity", "method": {"name": "Harmonic phonons and their coupling to the electrons by linear response in r²SCAN, without spin–orbit coupling, and then the isotropic Eliashberg equations, with an assumed μ* of 0.13, the conventional value (arXiv:cond-mat/9604124), which we take at the phonons' root mean square energy", "program": "our DFT code", "known_error": "In our tests on 39 superconductors it gave 0.3 to 5.5 times the measured transition temperature, and typically 1.3 times, on 20 its λ was typically 1.5 times the value inferred from experiment, and a few metals that hardly superconduct, or don't, got transitions of up to 12 K."}, "notes": ["The mesh of phonons stands for a supercell 13 Å wide. The electrons' smearing of 0.4 eV, with which the phonons were calculated, can hide a weak charge-density wave. For the sums over the Fermi surface, the phonons and their coupling were interpolated onto a much denser mesh.", "A transition temperature of zero means that none was found down to 0.1 K."], "caution": "Some of these results are doubtful; see the notes after them.", "values": {"electron_phonon_coupling_lambda": 0.15, "lambda_by_the_element_that_moves": {"Sc": 0.08, "Sb": 0.05, "Te": 0.02}, "three_lowest_branches_share_of_lambda_percent": 7, "most_strongly_coupled_share_of_the_zone_that_gives_half_of_lambda_percent": 42, "superconducting_temperature_K": 0.0, "superconducting_temperature_at_other_mu_star_K": {"0.10": 0, "0.16": 0}, "superconducting_temperature_anisotropic_K": 0.0, "sommerfeld_coefficient_with_phonon_enhancement_mJ_per_K2_per_mol_of_formula_units": 5.7, "states_of_both_spins_at_fermi_level_per_eV_per_atom": 0.35, "plasma_energy_eV": 2.7, "root_mean_square_fermi_speed_1e6_m_per_s": 0.46, "coupling_weighted_logarithmic_mean_phonon_energy_meV": 18, "coupling_weighted_root_mean_square_phonon_energy_meV": 21, "lambda_times_mean_square_phonon_energy_meV2": 64, "phonon_energy_below_which_half_of_lambda_lies_meV": 23, "highest_phonon_energy_meV": 30}, "structure": {"cell": {"a": 4.152, "c": 20.275}, "sites": [["Sc", "2a", 0, 0, 0], ["Sc", "4f", "1/3", "2/3", 0.16], ["Sb", "4f", "1/3", "2/3", 0.5824], ["Te", "2b", 0, 0, 0.25]], "relaxed_in": "r²SCAN+rVV10", "starting_structure": "a guess, made by putting other elements into another crystal's structure, and relaxing or resizing it with learned potentials"}, "ground_state": {"method": "r²SCAN+rVV10", "program": "our DFT code", "energy_above_hull_meV_per_atom": 0, "magnetic_order": "none"}, "notes_on_the_results": {"notes": ["The values aren't for the structure given, but for the one to which it relaxes again in r²SCAN without dispersion forces, where its volume is 1.2% larger.", "With an eighth of the points on the mesh for the Fermi surface, λ comes out 2% lower. The full mesh's density of states is within 3% of the converged one. The phonons' own mesh wasn't refined. The phonons were calculated directly at none of the wavevectors that would double the primitive cell, so an instability there could be missed.", "The remaining notes are on the crystal's structure and ground state.", "An estimate puts this formula's other structure higher. It rests on a stored DFT result in VASP's r²SCAN, shifted by a fit to the scale of our DFT code's r²SCAN+rVV10. Only the shift depends on a structure that a learned potential relaxed."]}, "run_times": {"this_property": ["Our DFT code, r²SCAN single point, 2 runs (12 atoms): 9 s (72 k-points) and 19 s (432 k-points) on 4 vCPUs (Intel Xeon).", "Our DFT code, r²SCAN relaxation (12 atoms, 162 k-points, 5 steps): 16 s on 16 vCPUs (Intel Xeon).", "Our DFT code, r²SCAN DFPT electron–phonon coupling with its ground state, Boltzmann resistivity and Eliashberg equations (12 atoms, 243 k-points, 9-point q-mesh, 4,608-point fine k- and q-mesh): 53 min on 60 vCPUs (Intel Xeon).", "Together these used 53 vCPU-hours."]}}